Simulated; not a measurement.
{"title": "Later ligand exchange, on hydroxylated α-Al₂O₃(0001), with 15.3 bridging OH per nm²: first GaEt₃ binds at O–H and loses Et as C₂H₆; and in this step the grafted group loses Et as C₂H₆ to another O–H", "sort": "later ligand exchange", "process": "Steps of this sort occur in a precursor's half-cycle of atomic layer deposition. These molecules and this surface are one of many combinations that were calculated for comparison, and need not be a working process.", "equation": "O–H* + O–GaEt₂* → (O)₂GaEt* + C₂H₆", "notation": "A star marks what is bound to the surface. The atoms before a grafted atom count the surface's hydrogens that its ligands have taken, and it may be bonded to more. Et is ethyl.", "surface": "hydroxylated α-Al₂O₃(0001), with 15.3 bridging OH per nm², carrying the product of O–H* + GaEt₃ → O–GaEt₂* + C₂H₆. Its Ga atom is bonded to one O and one OH of the face's own", "molecules": ["GaEt₃, triethylgallium (TEGa)", "C₂H₆, ethane"], "series": [{"series": "on several surfaces: first GaEt₃ binds at X–H and loses Et as C₂H₆; and in this step the grafted group loses Et as C₂H₆ to another X–H", "what_changes": "the surface", "here": "hydroxylated α-Al₂O₃(0001), with 15.3 bridging OH per nm²"}, {"series": "on hydroxylated α-Al₂O₃(0001), with 15.3 bridging OH per nm²: first MEt₃ binds at O–H and loses Et as C₂H₆; and in this step the grafted group loses Et as C₂H₆ to another O–H", "what_changes": "the central atom M", "here": "Ga"}, {"series": "on hydroxylated α-Al₂O₃(0001), with 15.3 bridging OH per nm²: first GaL₃ binds at O–H and loses L as HL; and in this step the grafted group loses L as HL to another O–H", "what_changes": "the ligand L", "here": "Et"}, {"series": "on hydroxylated α-Al₂O₃(0001), with 15.3 bridging OH per nm²: GaEt₃ loses one Et after another, the first as it arrives from the gas", "what_changes": "the number of ligands already lost", "here": 1}], "method": {"slab": "The slab was cut from the bulk crystal, with 4 Al–O₃–Al layers, of which the lowest is held. Each outer Al was replaced by three H. Its back is bare and relaxed. The cell has r²SCAN+rVV10's own lattice constants. For this record DFT relaxed all but the 35 held atoms of the slab's 168 (Al₄₉GaC₄H₃₀O₈₄), in a periodic cell of 12.58 by 12.58 Å at 120° (1.37 nm²) that is 27.5 Å high.", "dft": "Plane-wave PAW DFT in our DFT code, with a cutoff of 540 eV (around which the plane waves fade out), the Γ point alone, Gaussian smearing of 0.01 eV and a dipole correction. Each gas is one molecule in a box, at the same cutoff. Structures were converged on r²SCAN+rVV10's own forces, to 0.03 eV/Å unless a doubt says otherwise, by our optimiser, in which a learned potential only chooses the next point. Each energy is then a single point with a search for lower electronic states, magnetic ones included. The values in HSE06-D3(BJ), rev-vdW-DF2, RPBE and ωB97M-V are such single points on r²SCAN+rVV10's structures, and not those methods' own minima or saddles. RPBE has no dispersion term, so can put a state that dispersion binds, as it does a large adsorbed molecule, far too high.", "search": "Paths were searched with the potential PET-MAD (PET-MAD-S 1.6, learned from r²SCAN without spin), with D3(BJ) added. From 18 choices of reacting atoms it relaxed 223 poses with the bonds half made, tried to climb from 34 of them to saddles, and drove the bonds from 20 other starts, and found 49 paths, repeats included. The choices were of these sorts: at an OH bonded to two Al and one Ga, with that group's own hydrogen; at an OH bonded to two Al, with that group's own hydrogen; at an OH bonded to two Al and one Ga, with the proton of a neighbour, an OH bonded to two Al; at an OH bonded to two Al, with the proton of a neighbour, an OH bonded to two Al. A second learned potential made 192 further searches for saddles. 9 of the lowest paths were then tried in DFT. The record gives one that runs downhill from the gas if there is one, and otherwise the lowest, preferring those without side reactions. Each saddle has a negative curvature in DFT, and was followed down on both sides. A lower path, or another reaction altogether, may exist.", "zero_point_terms": "They are harmonic, from the vibrations of 16 atoms at and around the reacting bonds, with all the others held. Each is for r²SCAN+rVV10's own states, and needn't suit a method whose value is between others. None is given for a value whose free molecule isn't wholly among those atoms."}, "known_errors": ["This sort of step missed our check against measurements. Against 4 measured apparent activation energies, of silanes with silica's OH and of water with Al–CH₃, with zero-point terms added, r²SCAN+rVV10 was off by 0.27 eV on average (31% of their mean size), and too low in 2. On the same structures the error was 0.26 eV (30%) in HSE06-D3(BJ), 0.28 eV (33%) in rev-vdW-DF2, 0.48 eV (56%) in RPBE. Of 5 differences over 0.3 eV between those cases, r²SCAN+rVV10 had the right sign in 3, and was off by 0.45 eV (55%) on average. One reference was measured in supercritical CO₂, and one is our slope through two measured rates. No barrier of a metal precursor, or on a nitride, was checked. As a rough test of energies, one molecule's ligand exchanges in r²SCAN+rVV10 released this share of a whole cycle's measured heat, which includes the film's condensation: 72% for Al₂O₃.", "In 97 random steps of this kind, searched with one potential, a second search with twice the tries found a path more than 0.1 eV lower, or one with no barrier, in 16, where barriers averaged 0.9 eV. Three slower ones hadn't ended, and neither search can find a mechanism that wasn't among its routes.", "On our structures, mostly of non-metals, VASP's single points repeated 133 of r²SCAN+rVV10's barriers to 0.008 eV on average (1% of their mean size), and 159 reaction energies to 0.012 eV (1%). A finer k-mesh moved such values by under 0.01 eV on average (under 1%), and by 0.17 eV at most.", "Energies are electronic ones, extrapolated to no smearing, with no zero-point, thermal or entropy terms and no spin–orbit coupling. They hold for this slab and coverage, and the slab's size wasn't varied for this case."], "reacting_bonds": {"site_and_mechanism": "at an OH bonded to two Al, with the proton of a neighbour, an OH bonded to two Al", "bonds_to_form": ["H143–C156", "Ga154–O128"], "bonds_to_break": ["O124–H143", "Ga154–C156"], "pairs_that_the_search_drew_together": ["H150–O124"], "bonds_free_to_break_or_stay": ["O128–H150"]}, "outcome": "One saddle was found on the path.", "values": [{"quantity": "barrier", "definition": "The energy of the saddle less that of the surface before the step. The path itself starts 0.07 eV above the latter, and no barrier between those two was calculated.", "eV": {"r²SCAN+rVV10": 1.06, "HSE06-D3(BJ)": 1.1, "rev-vdW-DF2": 1.0, "RPBE": 1.02, "ωB97M-V": 1.24}, "agreement": "The slab's 4 methods with dispersion span 0.24 eV, or 23% of r²SCAN+rVV10's value.", "zero_point_term_to_add_eV": {"r²SCAN+rVV10": -0.12}}, {"quantity": "reverse barrier", "definition": "The energy of the saddle less that of the path's end.", "eV": {"r²SCAN+rVV10": 1.63, "HSE06-D3(BJ)": 1.67, "rev-vdW-DF2": 1.61, "RPBE": 1.89, "ωB97M-V": 1.76}, "agreement": "The slab's 4 methods with dispersion span 0.15 eV, or 9% of r²SCAN+rVV10's value.", "zero_point_term_to_add_eV": {"r²SCAN+rVV10": -0.12}}, {"quantity": "reaction energy", "definition": "The energy of the products apart less that of the surface before the step. It's negative where the step releases energy. The surface after was relaxed from this path's end, and may not be in its lowest form.", "eV": {"r²SCAN+rVV10": -0.26, "HSE06-D3(BJ)": -0.23, "rev-vdW-DF2": -0.34, "RPBE": -1.05, "ωB97M-V": -0.18}, "agreement": "The slab's 4 methods with dispersion agree on the sign, and span 0.16 eV, or 62% of r²SCAN+rVV10's value. RPBE, without dispersion, has the same sign as r²SCAN+rVV10."}, {"quantity": "reaction energy to the lowest product found", "definition": "The same equation's energy, to the lowest product of a separate search over sites and conformers, which a learned potential proposed and DFT relaxed. No path to that product was calculated. This case's series take this value. Its route or site, before it relaxed: at an OH bonded to two Al, with that group's own hydrogen. In it O133 is bonded to Al107, Ga154 and Al105; Ga154 is bonded to O114, O133, C156 and O122.", "eV": {"r²SCAN+rVV10": -0.83, "HSE06-D3(BJ)": -0.78, "rev-vdW-DF2": -0.77, "RPBE": -1.33, "ωB97M-V": -0.77}, "agreement": "The slab's 4 methods with dispersion agree on the sign, and span 0.06 eV, or 7% of r²SCAN+rVV10's value. RPBE, without dispersion, has the same sign as r²SCAN+rVV10."}, {"quantity": "reaction energy before anything leaves", "definition": "The energy of the path's end less that of the surface before the step.", "eV": {"r²SCAN+rVV10": -0.57, "HSE06-D3(BJ)": -0.57, "rev-vdW-DF2": -0.61, "RPBE": -0.87, "ωB97M-V": -0.52}, "agreement": "The slab's 4 methods with dispersion agree on the sign, and span 0.09 eV, or 16% of r²SCAN+rVV10's value. RPBE, without dispersion, has the same sign as r²SCAN+rVV10.", "zero_point_term_to_add_eV": {"r²SCAN+rVV10": 0.0}}, {"quantity": "desorption energy of what leaves", "definition": "The energy of the products apart less that of the path's end. It includes the surface's relaxation afterwards, and no barrier to it was searched for.", "eV": {"r²SCAN+rVV10": 0.31, "HSE06-D3(BJ)": 0.34, "rev-vdW-DF2": 0.28, "RPBE": -0.18, "ωB97M-V": 0.34}, "agreement": "The slab's 4 methods with dispersion agree on the sign, and span 0.06 eV, or 19% of r²SCAN+rVV10's value. RPBE, without dispersion, has the opposite sign to r²SCAN+rVV10."}], "rate_constants": {"about": "log₁₀ of rates in s⁻¹ over one saddle at one site, by harmonic transition-state theory. Each takes its method's energies, and r²SCAN+rVV10's quantum vibrations of the atoms that the zero-point terms cover, with those under 50 cm⁻¹ raised to that. The spread is that of the methods with dispersion. It isn't the whole error, since tunnelling, other paths, anharmonic motion and the other atoms' entropy are left out. None is given where a barrier is too low for the theory, or from a molecule that the method binds by under 3kT. They haven't been checked against measurements, and aren't rates of growth or etching.", "tables": [{"of": "From the surface before the step over the saddle.", "rates": [{"celsius": 100, "log10_per_second": {"r²SCAN+rVV10": -0.2, "HSE06-D3(BJ)": -0.7, "rev-vdW-DF2": 0.7, "RPBE": 0.4, "ωB97M-V": -2.6}, "spread_in_decades": 3.3}, {"celsius": 200, "log10_per_second": {"r²SCAN+rVV10": 2.5, "HSE06-D3(BJ)": 2.1, "rev-vdW-DF2": 3.2, "RPBE": 3.0, "ωB97M-V": 0.6}, "spread_in_decades": 2.6}, {"celsius": 300, "log10_per_second": {"r²SCAN+rVV10": 4.3, "HSE06-D3(BJ)": 4.0, "rev-vdW-DF2": 4.9, "RPBE": 4.7, "ωB97M-V": 2.7}, "spread_in_decades": 2.2}, {"celsius": 400, "log10_per_second": {"r²SCAN+rVV10": 5.5, "HSE06-D3(BJ)": 5.2, "rev-vdW-DF2": 6.0, "RPBE": 5.9, "ωB97M-V": 4.2}, "spread_in_decades": 1.8}]}, {"of": "Backwards from the path's end over the saddle. The molecule can desorb instead, so this doesn't rank gases by how readily they react.", "rates": [{"celsius": 100, "log10_per_second": {"r²SCAN+rVV10": -8.1, "HSE06-D3(BJ)": -8.7, "rev-vdW-DF2": -7.8, "RPBE": null, "ωB97M-V": -9.9}, "spread_in_decades": 2.1}, {"celsius": 200, "log10_per_second": {"r²SCAN+rVV10": -3.8, "HSE06-D3(BJ)": -4.3, "rev-vdW-DF2": -3.6, "RPBE": null, "ωB97M-V": -5.2}, "spread_in_decades": 1.6}, {"celsius": 300, "log10_per_second": {"r²SCAN+rVV10": -1.0, "HSE06-D3(BJ)": -1.4, "rev-vdW-DF2": -0.8, "RPBE": null, "ωB97M-V": -2.1}, "spread_in_decades": 1.3}, {"celsius": 400, "log10_per_second": {"r²SCAN+rVV10": 1.0, "HSE06-D3(BJ)": 0.7, "rev-vdW-DF2": 1.1, "RPBE": null, "ωB97M-V": 0.0}, "spread_in_decades": 1.1}]}]}, "states": {"about": "All of these are r²SCAN+rVV10's, unless a key names another method. An atom's number is its place in the cell, and a bonded neighbour is any atom within about 1.3 times the sum of the covalent radii, which at a saddle can be a mere contact. Energies count from the surface before the step, with any arriving gas far away. An imaginary wavenumber is from DFT's curvature along a direction that the optimiser's model gave, so its size is a lower limit. Stiff vibrations are the harmonic ones above 1300 cm⁻¹, of the atoms around the reacting bonds alone. A slab's gap and edges are those of the whole thin slab at its k-points, surface states and underside included, so they aren't the material's own. Where a molecule has no bound empty level, its LUMO is a state of its box. The dipole is the whole cell's, and is positive where its positive end is on top.", "in_order": [{"state": "the surface before the step", "is": "a minimum", "energy_eV": 0.0, "lengths_Å": {"H143–C156": 3.72, "Ga154–O128": 2.82, "O124–H143": 0.96, "Ga154–C156": 1.99, "H150–O124": 2.02, "O128–H150": 0.97}, "stiff_vibrations_per_cm": [1446, 2997, 3050, 3630, 3888], "bonded_neighbours_Å": {"O124": "H143 0.96, Al110 1.82, Al103 1.90", "O128": "H150 0.97, Al109 1.79, Al100 1.90", "H143": "O124 0.96", "H150": "O128 0.97", "Ga154": "O114 1.85, O121 2.11, C156 1.99, C163 1.99", "C156": "H161 1.09, H160 1.10, C155 1.53, Ga154 1.99"}, "bader_charges_e": {"O124": -1.44, "O128": -1.51, "H143": 0.58, "H150": 0.63, "Ga154": 1.55, "C156": -0.32}, "gap_eV": {"r²SCAN+rVV10": 4.23, "HSE06-D3(BJ)": 4.76}, "band_edges_from_the_vacuum_eV": {"r²SCAN+rVV10": {"highest_filled": -5.12, "lowest_empty": -0.89}, "HSE06-D3(BJ)": {"highest_filled": -5.69, "lowest_empty": -0.92}}, "dipole_e_Å": 0.41}, {"state": "the path's start", "is": "a minimum", "energy_eV": 0.07, "lengths_Å": {"H143–C156": 2.23, "Ga154–O128": 2.1, "O124–H143": 0.96, "Ga154–C156": 2.01, "H150–O124": 2.06, "O128–H150": 0.98}, "other_bonds_since_the_reactants": "O121–Ga154 parted"}, {"state": "the saddle", "is": "a saddle", "energy_eV": 1.06, "lengths_Å": {"H143–C156": 1.49, "Ga154–O128": 1.88, "O124–H143": 1.15, "Ga154–C156": 2.2, "H150–O124": 0.99, "O128–H150": 1.96}, "angles_deg": {"O124–H143–C156": 173, "Ga154–C156–H143": 70, "C156–Ga154–O128": 114, "H150–O128–Ga154": 88}, "imaginary_wavenumber_per_cm": 675, "stiff_vibrations_per_cm": [1407, 1476, 1720, 2967, 3023, 3284], "bonded_neighbours_Å": {"O124": "H150 0.99, H143 1.15, Al110 1.92, Al103 2.01", "O128": "Al109 1.78, Al100 1.95, Ga154 1.88", "H143": "O124 1.15", "H150": "O124 0.99", "Ga154": "O114 1.87, O128 1.88, C163 1.97, C156 2.20", "C156": "H161 1.10, H160 1.10, C155 1.53, Ga154 2.20"}, "bader_charges_e": {"O124": -1.41, "O128": -1.57, "H143": 0.53, "H150": 0.65, "Ga154": 1.63, "C156": -0.43}, "gap_eV": {"r²SCAN+rVV10": 4.6, "HSE06-D3(BJ)": 5.13}, "dipole_e_Å": 0.51, "other_bonds_since_the_reactants": "O121–Ga154 parted"}, {"state": "the path's end", "is": "a minimum", "energy_eV": -0.57, "lengths_Å": {"H143–C156": 1.09, "Ga154–O128": 1.83, "O124–H143": 2.56, "Ga154–C156": 4.13, "H150–O124": 0.97, "O128–H150": 2.14}, "stiff_vibrations_per_cm": [1394, 1498, 1512, 3008, 3068, 3090, 3621], "bonded_neighbours_Å": {"O124": "H150 0.97, Al110 1.81, Al103 1.89", "O128": "Al109 1.78, Al100 1.97, Ga154 1.83", "H143": "C156 1.09", "H150": "O124 0.97", "Ga154": "O114 1.83, O128 1.83, O121 2.04, C163 1.94", "C156": "H143 1.09, H161 1.09, H160 1.09, C155 1.52"}, "bader_charges_e": {"O124": -1.5, "O128": -1.55, "H143": 0.02, "H150": 0.62, "Ga154": 1.67, "C156": 0.04}, "gap_eV": {"r²SCAN+rVV10": 5.02, "HSE06-D3(BJ)": 5.74}, "dipole_e_Å": 0.65}, {"state": "the surface after the step", "is": "a minimum", "lengths_Å": {"Ga154–O128": 1.83, "H150–O124": 0.97, "O128–H150": 2.15}, "stiff_vibrations_per_cm": [3629], "bonded_neighbours_Å": {"O124": "H150 0.97, Al110 1.81, Al103 1.89", "O128": "Al109 1.78, Al100 1.97, Ga154 1.83", "H150": "O124 0.97", "Ga154": "O114 1.82, O128 1.83, O121 2.04, C163 1.93"}, "bader_charges_e": {"O124": -1.5, "O128": -1.55, "H150": 0.62, "Ga154": 1.68}, "gap_eV": {"r²SCAN+rVV10": 5.0, "HSE06-D3(BJ)": 5.71}, "band_edges_from_the_vacuum_eV": {"r²SCAN+rVV10": {"highest_filled": -5.65, "lowest_empty": -0.65}, "HSE06-D3(BJ)": {"highest_filled": -6.43, "lowest_empty": -0.73}}, "dipole_e_Å": 0.72}, {"state": "the leaving gas", "is": "a molecule of C₂H₆", "lengths_Å": {"H143–C156": 1.09}, "stiff_vibrations_per_cm": [1407, 1502, 1503, 3035, 3094, 3094], "bonded_neighbours_Å": {"H143": "C156 1.09", "C156": "H143 1.09, H161 1.09, H160 1.09, C155 1.52"}, "bader_charges_e": {"H143": -0.02, "C156": 0.06}, "homo_lumo_gap_eV": {"r²SCAN+rVV10": 8.37, "HSE06-D3(BJ)": 8.77}}]}, "structures": {"about": "Positions in Å of the reacting groups and the atoms that hold them, with the vacuum along +z. The slab is periodic in its plane, so two bonded atoms may be printed a cell apart. The minima and saddles are r²SCAN+rVV10's.", "the path's start": "Al100 1.76 5.25 11.35; Al103 5.38 8.27 11.37; Al109 3.59 3.14 11.72; Al110 2.65 7.77 11.77; O114 1.60 6.61 12.64; O121 0.68 4.29 12.55; O124 4.24 7.30 12.51; O128 3.27 4.68 12.73; H143 4.39 7.47 13.44; H150 4.07 5.25 12.62; Ga154 2.22 5.76 14.19; C155 4.75 6.33 15.69; C156 3.38 6.92 15.35; H157 5.26 6.89 16.49; H158 4.67 5.30 16.04; H159 5.43 6.33 14.83; H160 3.47 7.95 14.98; H161 2.79 7.00 16.27; C163 1.25 4.49 15.37", "the saddle": "Al100 1.79 5.23 11.38; Al103 5.41 8.29 11.35; Al109 3.57 3.21 11.76; Al110 2.61 7.78 11.71; O114 1.58 6.65 12.64; O121 0.63 4.30 12.62; O124 4.23 7.21 12.57; O128 3.18 4.70 12.64; H143 3.92 7.14 13.67; H150 4.37 6.25 12.41; Ga154 2.34 5.65 14.03; C155 4.90 6.26 15.70; C156 3.69 7.00 15.13; H157 5.20 6.62 16.69; H158 4.70 5.18 15.80; H159 5.75 6.37 15.03; H160 3.92 8.07 15.01; H161 2.88 7.03 15.87; C163 1.43 4.75 15.52", "the path's end": "Al100 1.84 5.26 11.24; Al103 5.37 8.26 11.40; Al109 3.57 3.19 11.74; Al110 2.66 7.77 11.77; O114 1.53 6.63 12.55; O121 0.60 4.27 12.77; O124 4.22 7.33 12.58; O128 3.11 4.67 12.62; H143 3.76 8.14 14.97; H150 4.40 6.38 12.63; Ga154 1.93 5.39 13.82; C155 5.37 6.86 15.65; C156 4.39 8.01 15.85; H157 6.00 6.71 16.53; H158 4.84 5.92 15.46; H159 6.01 7.05 14.79; H160 4.92 8.95 16.03; H161 3.74 7.85 16.72; C163 1.65 5.54 15.73"}, "run_times": ["search for the lowest product with the learned potential PET-MAD and D3(BJ), 2 runs (168 to 176 atoms): 569 to 574 s each on 16 vCPUs (AMD EPYC).", "first guesses at the step's saddles with the learned potential PET-MAD and D3(BJ), 2 runs (168 to 176 atoms): 750 to 1,192 s each on 16 vCPUs (AMD EPYC).", "relaxations with a learned potential, and not DFT, 2 runs (160 to 168 atoms): 22 to 51 s each on one shared H100.", "checks of the proposed structures with the learned potential PET-MAD and D3(BJ), 3 runs (168 to 176 atoms): 42 to 103 s each on 8 vCPUs (AMD EPYC, Intel Xeon).", "r²SCAN+rVV10 relaxation in our DFT code, with the learned potential PET-MAD choosing the steps, 11 runs (154 to 168 atoms): 34 to 186 s each on 16 vCPUs (AMD EPYC, Intel Xeon).", "r²SCAN+rVV10 single point in our DFT code, with a search for lower electronic states, 16 runs (154 to 168 atoms): 48 to 1,031 s each on 16 vCPUs (AMD EPYC, Intel Xeon).", "r²SCAN+rVV10 relaxation of a molecule in our DFT code, with the learned potential PET-MAD choosing the steps, 3 runs (8 to 22 atoms): 27 to 37 s each on 8 vCPUs (AMD EPYC, Intel Xeon).", "r²SCAN+rVV10 single point of a molecule in our DFT code, with a search for lower electronic states, 3 runs (8 to 22 atoms): 28 to 35 s each on 8 vCPUs (AMD EPYC, Intel Xeon).", "search for the step's paths with the learned potential PET-MAD and D3(BJ) (168 atoms): 6,713 s on 16 vCPUs (AMD EPYC).", "searches for saddles and their ends with a learned potential, and not DFT, 3 runs (168 atoms): 39 to 272 s each on one shared H100.", "turning groups about their bonds, with no energies: 4 s on 4 vCPUs (Intel Xeon).", "r²SCAN+rVV10 search for saddles and their ends in our DFT code, with the learned potential PET-MAD choosing the steps (168 atoms): 8,883 s on 16 vCPUs (Intel Xeon).", "rev-vdW-DF2 single point in our DFT code, with a search for lower electronic states, 2 runs (160 to 168 atoms): 70 to 82 s each on 16 vCPUs (Intel Xeon).", "RPBE single point in our DFT code, with a search for lower electronic states, 2 runs (160 to 168 atoms): 58 to 103 s each on 16 vCPUs (Intel Xeon).", "HSE06-D3(BJ) single point in our DFT code, with a search for lower electronic states, 2 runs (160 to 168 atoms): 15 to 16 s each on one H100.", "ωB97M-V single point in our DFT code, with a search for lower electronic states, 2 runs (160 to 168 atoms): 27 s each on one H100.", "rev-vdW-DF2 single point of a molecule in our DFT code, with a search for lower electronic states (8 atoms): 20 s on 8 vCPUs (AMD EPYC).", "RPBE single point of a molecule in our DFT code, with a search for lower electronic states (8 atoms): 14 s on 8 vCPUs (AMD EPYC).", "HSE06-D3(BJ) single point of a molecule in our DFT code, with a search for lower electronic states (8 atoms): 25 s on 8 vCPUs (AMD EPYC).", "ωB97M-V single point of a molecule in our DFT code, with a search for lower electronic states (8 atoms): 59 s on 8 vCPUs (AMD EPYC).", "rev-vdW-DF2 single points on 3 structures in our DFT code, with a search for lower electronic states (168 atoms): 458 s on 16 vCPUs (Intel Xeon).", "RPBE single points on 3 structures in our DFT code, with a search for lower electronic states (168 atoms): 831 s on 16 vCPUs (Intel Xeon).", "HSE06-D3(BJ) single points on 3 structures in our DFT code, with a search for lower electronic states (168 atoms): 88 s on one H100.", "ωB97M-V single points on 3 structures in our DFT code, with a search for lower electronic states (168 atoms): 87 s on one H100.", "r²SCAN+rVV10 force constants by finite differences in our DFT code, 4 runs (160 to 168 atoms): 804 to 2,173 s each on 16 vCPUs (AMD EPYC, Intel Xeon).", "r²SCAN+rVV10 force constants by finite differences in our DFT code (8 atoms): 143 s on 8 vCPUs (Intel Xeon)."]}